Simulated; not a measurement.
{"material": "amorphous Si₅₃Al₄₇ oxynitride with 28% N", "family": "silicate glasses and oxynitrides", "design": {"base": "Si", "second": "Al", "second_percent": 47, "third": null, "third_percent": 0, "fourth": null, "fourth_percent": 0, "nitrogen": 28}, "nominal_atomic_percent": {"Al": 18.44, "N": 17.01, "O": 43.75, "Si": 20.8}, "method": "One cell of this glass, which learned potentials quenched from the melt and DFT then relaxed. One cell's values scatter about the glass's. Springs kept the hot anions from pairing. So fast a quench leaves more disorder than a real glass has, and the composition may really crystallise or unmix. VASP then calculated the cells in r²SCAN+rVV10 at one k-point, without spin. A cell counts as relaxed if no force is over 0.15 eV/Å. A learned potential proposes how the ions follow a strain or a field, and directions in which it slides are pinned. That can leave one cell's modulus a fifth too high. The moduli are Voigt's averages, an upper bound. Neighbours are counted within 1.32 times the cation's usual distance to its three nearest anions, and their means are over the cations. The mean bond length averages each kind of bond's median. The formation energy is from the elements' crystals and molecules, whose runs had their own cutoff and k-meshes, with no correction. The electrons' responses are plain r²SCAN's. The spectrum is of independent electrons on a finer mesh, with the empty bands raised by HSE06's shift. Tauc's line is fitted where α is 30,000 to 200,000 per cm, and no gap is given where it ends well below the cells' lowest transitions. The index is at 633 nm, from ε∞ in a finite field, with that spectrum's dispersion.", "check_against_measurements": {"summary": "Against measurements on dense films and bulk glasses of oxides and oxynitrides, this method's mean error, and its root-mean-square error in a change, were: density 1% low and 5% (45 cases); Young's modulus 18% low and 21% (29 cases); index 1% high and 3% (34 cases); dielectric constant κ 3% low and 37% (76 cases); Tauc gap 13% low and 23% (31 cases, and 1 with no value). Over amorphous materials of all sorts, they were 1% high and 2% for 50 bond lengths, and 1% high and 13% for 53 coordination numbers. No formation energy or thermal conductivity was compared.", "properties": {"density": {"bar": "met", "least_change_taken_as_resolved": "12%"}, "Young's modulus": {"bar": "missed, with an error in a change of 21% (23% among films), against a bar of 11% and 64% for predicting no change", "least_change_taken_as_resolved": "26%"}, "refractive index": {"bar": "missed, with an error in a change of 4.1% among films, against a bar of 3.5% and 19% for predicting no change", "least_change_taken_as_resolved": "7%"}, "dielectric constant κ": {"bar": "missed, with an error in a change of 37% (45% among films), against a bar of 15% and 90% for predicting no change", "least_change_taken_as_resolved": "45%"}, "Tauc gap": {"bar": "missed, with an error in a change of 23%, against a bar of 9% and 39% for predicting no change", "least_change_taken_as_resolved": "26%"}, "mean bond length": {"bar": "missed, with an error in a change of 2.7% among films, against a bar of 2% and 22% for predicting no change", "least_change_taken_as_resolved": "4%"}, "mean coordination number": {"bar": "missed, with an error in a change of 13% (15% among films), against a bar of 10% and 69% for predicting no change", "least_change_taken_as_resolved": "17%"}}}, "atoms_in_the_cell": {"Al": 19, "N": 17, "O": 43, "Si": 20}, "density_g_per_cm3": 2.909, "youngs_modulus_gpa": 155.096, "mean_coordination": 4.154, "mean_bond_length_angstrom": 1.76, "formation_energy_ev_per_atom": -2.493, "static_dielectric_constant": 7.376, "refractive_index": 1.729, "tauc_gap_ev": 5.595, "bulk_modulus_gpa": 105.294, "shear_modulus_gpa": 61.816, "electronic_dielectric_constant": 2.936, "hse06_gap_between_levels_at_gamma_ev": 4.201, "failures": [], "structure_from_the_learned_potential": {"cubic_cell_side_angstrom": 10.463, "positions_angstrom": {"Al": [[2.822, 1.56, 7.833], [0.516, 8.344, 8.941], [7.072, 6.673, 9.589], [6.985, 5.661, 7.073], [9.452, 3.107, 3.029], [7.684, 0.94, 8.488], [7.835, 5.697, 1.804], [1.069, 8.329, 3.982], [4.819, 8.725, 4.074], [1.188, 1.1, 0.028], [5.232, 7.791, 6.988], [9.79, 5.439, 7.616], [0.986, 5.187, 4.786], [6.177, 2.766, 5.749], [4.933, 9.893, 1.659], [4.564, 5.511, 4.993], [0.217, 2.195, 7.737], [7.603, 8.31, 2.09], [9.999, 10.321, 7.052]], "N": [[4.116, 2.592, 8.67], [6.033, 5.411, 2.259], [0.891, 9.066, 7.362], [3.412, 0.111, 6.891], [6.105, 1.354, 7.216], [0.237, 1.218, 6.142], [8.632, 9.74, 1.88], [8.134, 5.415, 8.597], [5.692, 9.299, 5.76], [7.22, 2.699, 9.175], [2.696, 5.015, 8.909], [9.91, 1.411, 3.387], [1.911, 2.851, 0.159], [4.551, 3.732, 0.546], [8.621, 5.485, 5.854], [1.967, 7.876, 2.432], [10.454, 3.615, 4.619]], "O": [[6.048, 3.979, 7.123], [9.402, 1.087, 8.268], [5.711, 6.397, 5.97], [4.218, 7.008, 3.901], [10.176, 9.343, 4.099], [8.06, 4.509, 0.602], [8.106, 4.288, 3.198], [2.123, 1.568, 4.31], [9.964, 1.063, 0.424], [3.534, 7.951, 7.264], [8.087, 7.941, 5.41], [5.621, 4.061, 4.515], [4.049, 10.23, 3.332], [3.581, 6.034, 1.412], [8.311, 6.904, 3.123], [6.342, 2.627, 2.368], [1.412, 1.095, 8.739], [1.881, 3.031, 7.256], [0.341, 6.533, 8.692], [3.859, 2.331, 2.687], [9.668, 3.648, 7.215], [5.088, 0.925, 0.85], [2.386, 8.744, 5.08], [9.973, 3.639, 9.617], [1.032, 5.445, 0.486], [10.378, 3.795, 1.839], [8.209, 9.907, 6.97], [5.996, 8.828, 2.683], [5.529, 6.026, 10.067], [3.503, 4.777, 6.135], [4.024, 8.714, 0.837], [1.073, 5.385, 6.593], [4.819, 1.518, 5.066], [1.934, 7.743, 10.04], [7.804, 10.343, 4.338], [7.616, 10.367, 9.9], [0.079, 6.75, 4.474], [7.681, 7.193, 0.721], [7.87, 2.79, 5.343], [1.854, 10.136, 0.773], [2.375, 5.4, 3.754], [9.826, 9.022, 9.952], [6.563, 7.36, 8.029]], "Si": [[5.78, 2.751, 8.291], [8.876, 6.757, 4.681], [0.521, 1.812, 4.663], [6.482, 4.055, 3.103], [0.582, 3.864, 0.431], [9.171, 10.377, 3.347], [2.426, 8.669, 0.964], [2.465, 9.085, 6.697], [9.015, 10.218, 0.269], [9.082, 3.778, 5.688], [8.285, 3.963, 9.587], [3.617, 1.294, 3.863], [3.285, 3.532, 9.851], [4.981, 0.363, 6.373], [7.494, 9.427, 5.62], [2.388, 4.587, 7.247], [2.971, 6.567, 2.795], [4.977, 2.381, 1.489], [1.651, 6.131, 9.659], [4.991, 5.34, 0.935]]}}, "structure_relaxed_by_dft": {"cubic_cell_side_angstrom": 10.452, "positions_angstrom": {"Al": [[2.804, 1.561, 7.824], [0.514, 8.337, 8.928], [7.077, 6.673, 9.575], [6.98, 5.655, 7.067], [9.448, 3.109, 3.024], [7.672, 0.929, 8.476], [7.838, 5.688, 1.802], [1.079, 8.323, 3.982], [4.779, 8.708, 4.075], [1.182, 1.105, 0.034], [5.226, 7.78, 6.993], [9.788, 5.436, 7.616], [0.991, 5.181, 4.782], [6.166, 2.759, 5.744], [4.941, 9.875, 1.654], [4.563, 5.498, 4.987], [0.201, 2.208, 7.748], [7.586, 8.293, 2.094], [9.987, 10.319, 7.053]], "N": [[4.112, 2.582, 8.652], [6.037, 5.402, 2.251], [0.879, 9.044, 7.334], [3.399, 0.111, 6.885], [6.098, 1.349, 7.206], [0.226, 1.234, 6.149], [8.612, 9.732, 1.878], [8.131, 5.414, 8.585], [5.68, 9.287, 5.754], [7.223, 2.695, 9.158], [2.702, 5.016, 8.904], [9.888, 1.414, 3.392], [1.919, 2.851, 0.159], [4.568, 3.721, 0.532], [8.607, 5.479, 5.842], [1.973, 7.871, 2.424], [10.443, 3.613, 4.617]], "O": [[6.041, 3.979, 7.118], [9.388, 1.088, 8.273], [5.702, 6.387, 5.97], [4.211, 6.981, 3.891], [10.177, 9.337, 4.089], [8.076, 4.498, 0.605], [8.105, 4.288, 3.199], [2.116, 1.558, 4.311], [9.946, 1.066, 0.431], [3.528, 7.939, 7.274], [8.083, 7.934, 5.41], [5.614, 4.054, 4.514], [4.045, 10.225, 3.32], [3.579, 6.019, 1.391], [8.307, 6.897, 3.122], [6.344, 2.618, 2.369], [1.403, 1.091, 8.737], [1.864, 3.039, 7.271], [0.342, 6.528, 8.689], [3.855, 2.341, 2.682], [9.642, 3.645, 7.21], [5.081, 0.919, 0.846], [2.419, 8.732, 5.064], [9.983, 3.642, 9.591], [1.032, 5.45, 0.488], [10.381, 3.783, 1.836], [8.189, 9.908, 6.971], [5.975, 8.795, 2.687], [5.538, 6.014, 10.042], [3.482, 4.765, 6.111], [4.028, 8.709, 0.811], [1.059, 5.386, 6.593], [4.804, 1.518, 5.061], [1.93, 7.751, 10.029], [7.794, 10.33, 4.334], [7.59, 10.347, 9.89], [0.088, 6.751, 4.478], [7.675, 7.184, 0.721], [7.858, 2.781, 5.337], [1.856, 10.141, 0.79], [2.358, 5.381, 3.727], [9.81, 9.015, 9.937], [6.571, 7.367, 8.021]], "Si": [[5.776, 2.75, 8.288], [8.875, 6.752, 4.679], [0.512, 1.809, 4.665], [6.479, 4.05, 3.103], [0.595, 3.863, 0.431], [9.161, 10.367, 3.34], [2.43, 8.67, 0.964], [2.46, 9.071, 6.691], [8.994, 10.209, 0.272], [9.071, 3.771, 5.679], [8.284, 3.96, 9.574], [3.609, 1.297, 3.851], [3.29, 3.524, 9.838], [4.968, 0.361, 6.369], [7.478, 9.417, 5.616], [2.382, 4.593, 7.245], [2.965, 6.549, 2.776], [4.979, 2.377, 1.485], [1.661, 6.135, 9.654], [4.999, 5.332, 0.926]]}}, "run_times": ["melt and quench on the learned potential PET-MAD-S 1.6 (with VASP's single points, to correct its pressure), 6 runs (99 to 102 atoms): 6,686 to 7,732 s each on 4 vCPUs (AMD EPYC).", "r²SCAN+rVV10 relaxation in VASP, 6 runs (99 to 102 atoms): 229 to 351 s each on 16 vCPUs (AMD EPYC, Intel Xeon).", "r²SCAN response to a field in VASP, 4 runs (99 to 102 atoms): 1,022 to 1,433 s each on 16 vCPUs (AMD EPYC).", "r²SCAN+rVV10 force constants in VASP, 4 runs (99 to 102 atoms): 505 to 818 s each on 16 vCPUs (AMD EPYC).", "r²SCAN+rVV10 elastic constants in VASP, 6 runs (99 to 102 atoms): 634 to 1,021 s each on 16 vCPUs (AMD EPYC).", "HSE06 levels in VASP, 4 runs (99 to 102 atoms): 87 to 134 s each on 16 vCPUs (AMD EPYC, Intel Xeon).", "r²SCAN optical spectrum in VASP, 4 runs (99 to 102 atoms): 412 to 711 s each on 16 vCPUs (AMD EPYC)."]}